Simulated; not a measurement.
{"title": "Si in place of C, by its depth in H-covered diamond(110)", "sort": "surface segregation", "process": "epitaxy on diamond from the vapour, or its doping, pretreatment or contamination", "equation": "Si (deep) + C (shallow) → Si (shallow) + C (deep)", "surface": "H-covered diamond(110): unreconstructed. Each dangling bond bears H.", "series": [{"series": "surface segregation, as the crystal changes (dopant: Si; face: (110); cover: H)", "what_changes": "the crystal", "here": "diamond"}, {"series": "surface segregation, as the dopant changes (crystal: diamond; face: (110); cover: H)", "what_changes": "the dopant", "here": "Si"}, {"series": "surface segregation, as the face changes (dopant: Si; crystal: diamond; cover: H)", "what_changes": "the face", "here": "(110)"}], "method": {"slab": "The slab has 8 atomic layers, and was built at the bulk's r²SCAN+rVV10 lattice constants. Its lowest layer is held, as is the underside's ending of H. The top's reconstruction and cover were chosen, and weren't tested against others. The dopant was relaxed from the lattice's sites. No other form, such as an interstitial, was searched for. For this record DFT relaxed all but the 48 held atoms of the slab's 240 (SiC₁₉₁H₄₈), in a periodic cell of 10.06 by 10.67 Å at 90° (1.07 nm²) that is 22.5 Å high.", "dft": "Plane-wave PAW DFT in our DFT code, with a cutoff of 510 eV (around which the plane waves fade out), a 2×2 mesh of k-points shifted from Γ by 0.5 and 0.5 of a step, Gaussian smearing of 0.02 eV and a dipole correction. Structures were converged on r²SCAN+rVV10's own forces, to 0.03 eV/Å unless a doubt says otherwise, by our optimiser, in which a learned potential only chooses the next point. Each energy is then a single point with a search for lower electronic states, magnetic ones included. The values in HSE06-D3(BJ), rev-vdW-DF2, RPBE and ωB97M-V are such single points on r²SCAN+rVV10's structures, and not those methods' own minima or saddles. RPBE has no dispersion term, so can put a state that dispersion binds, as it does a large adsorbed molecule, far too high.", "search": "Each slab was relaxed by DFT from the built lattice, with no search for rebuilt forms, so a lower form may exist."}, "known_errors": ["This sort of step missed our check against measurements. Against 6 measured segregation enthalpies on Si(001) and Ge(001), r²SCAN+rVV10 was off by 0.29 eV on average (53% of their mean size), and too low in 4. On the same structures the error was 0.30 eV (53%) in HSE06-D3(BJ), 0.26 eV (47%) in rev-vdW-DF2, 0.28 eV (51%) in RPBE. Of 9 differences over 0.3 eV between those cases, r²SCAN+rVV10 had the right sign in 8, and was off by 0.39 eV (72%) on average. The references are all one laboratory's, from growth that may not have reached equilibrium, and no compound was checked.", "On our structures, mostly of non-metals, VASP's single points repeated 133 of r²SCAN+rVV10's barriers to 0.008 eV on average (1% of their mean size), and 159 reaction energies to 0.012 eV (1%). A finer k-mesh moved such values by under 0.01 eV on average (under 1%), and by 0.17 eV at most.", "Segregation energies can depend more on the k-mesh than that average, where the dopant gives a carrier. A dopant can also give its carrier to the surface's own states, and its energy then needn't have levelled off by the deep reference's layer.", "Energies are electronic ones, extrapolated to no smearing, with no zero-point, thermal or entropy terms and no spin–orbit coupling. They hold for this slab and coverage, and the slab's size wasn't varied for this case."], "values": [{"quantity": "segregation energy to the top atomic layer", "definition": "The neutral slab's energy with the Si atom there, less that with it in the fifth atomic layer, so it's negative where the shallower site is favoured. There is one Si atom to 107 Å² of the face, so neither state is the dilute bulk's. In a covered site the Si atom starts bonded to that site's H.", "eV": {"r²SCAN+rVV10": -2.03, "HSE06-D3(BJ)": -1.87, "rev-vdW-DF2": -2.02, "RPBE": -1.98, "ωB97M-V": -2.0}, "agreement": "The slab's 4 methods with dispersion agree on the sign, and span 0.16 eV, or 8% of r²SCAN+rVV10's value. RPBE, without dispersion, has the same sign as r²SCAN+rVV10."}, {"quantity": "segregation energy to the second atomic layer", "definition": "As for the value before, at this site.", "eV": {"r²SCAN+rVV10": -0.81, "HSE06-D3(BJ)": -0.76, "rev-vdW-DF2": -0.77, "RPBE": -0.78, "ωB97M-V": -0.8}, "agreement": "The slab's 4 methods with dispersion agree on the sign, and span 0.05 eV, or 6% of r²SCAN+rVV10's value. RPBE, without dispersion, has the same sign as r²SCAN+rVV10."}, {"quantity": "segregation energy to the third atomic layer", "definition": "As for the value before, at this site.", "eV": {"r²SCAN+rVV10": -0.19, "HSE06-D3(BJ)": -0.18, "rev-vdW-DF2": -0.19, "RPBE": -0.19, "ωB97M-V": -0.19}, "agreement": "The slab's 4 methods with dispersion agree on the sign, and span 0.01 eV, or 5% of r²SCAN+rVV10's value. RPBE, without dispersion, has the same sign as r²SCAN+rVV10."}, {"quantity": "segregation energy to the fourth atomic layer", "definition": "As for the value before, at this site.", "eV": {"r²SCAN+rVV10": -0.04, "HSE06-D3(BJ)": -0.04, "rev-vdW-DF2": -0.04, "RPBE": -0.04, "ωB97M-V": -0.04}, "agreement": "The slab's 4 methods with dispersion agree on the sign, and span 0.00 eV. RPBE, without dispersion, has the same sign as r²SCAN+rVV10."}], "states": {"about": "All of these are r²SCAN+rVV10's, unless a key names another method. An atom's number is its place in the cell, and a bonded neighbour is any atom within about 1.3 times the sum of the covalent radii, which at a saddle can be a mere contact. A slab's gap and edges are those of the whole thin slab at its k-points, surface states and underside included, so they aren't the material's own. Those points omit Γ, so they can overstate even the slab's gap, and serve only to compare states. The dipole is the whole cell's, and is positive where its positive end is on top.", "each": [{"state": "Si in the top atomic layer", "formula": "SiC₁₉₁H₄₈", "forms_relaxed_by_dft": 1, "bonded_neighbours_Å": {"Si11": "H239 1.49, C7 1.77, C6 1.77, C35 1.86"}, "bader_charges_e": {"Si11": 2.92}, "gap_eV": {"r²SCAN+rVV10": 2.98, "HSE06-D3(BJ)": 3.42}, "band_edges_from_the_vacuum_eV": {"r²SCAN+rVV10": {"highest_filled": -3.57, "lowest_empty": -0.59}, "HSE06-D3(BJ)": {"highest_filled": -4.03, "lowest_empty": -0.61}}, "dipole_e_Å": -0.06, "positions_Å": "C6 3.60 2.58 15.75; C7 6.46 2.58 15.75; Si11 5.03 3.58 16.04; C35 5.03 4.52 14.43; H239 5.03 4.21 17.39"}, {"state": "Si in the second atomic layer", "formula": "SiC₁₉₁H₄₈", "forms_relaxed_by_dft": 1, "bonded_neighbours_Å": {"Si35": "C38 1.73, C39 1.74, C59 1.77, C11 1.78"}, "bader_charges_e": {"Si35": 3.03}, "gap_eV": {"r²SCAN+rVV10": 2.88, "HSE06-D3(BJ)": 3.33}, "band_edges_from_the_vacuum_eV": {"r²SCAN+rVV10": {"highest_filled": -3.43, "lowest_empty": -0.55}, "HSE06-D3(BJ)": {"highest_filled": -3.89, "lowest_empty": -0.56}}, "dipole_e_Å": 0.0, "positions_Å": "C11 5.03 3.32 16.01; Si35 5.03 4.41 14.59; C38 3.64 5.44 14.46; C39 6.42 5.44 14.46; C59 5.03 3.47 13.09"}, {"state": "Si in the third atomic layer", "formula": "SiC₁₉₁H₄₈", "forms_relaxed_by_dft": 1, "bonded_neighbours_Å": {"Si59": "C54 1.72, C55 1.72, C83 1.73, C35 1.74"}, "bader_charges_e": {"Si59": 3.06}, "gap_eV": {"r²SCAN+rVV10": 2.89, "HSE06-D3(BJ)": 3.34}, "band_edges_from_the_vacuum_eV": {"r²SCAN+rVV10": {"highest_filled": -3.45, "lowest_empty": -0.56}, "HSE06-D3(BJ)": {"highest_filled": -3.9, "lowest_empty": -0.57}}, "dipole_e_Å": -0.02, "positions_Å": "C35 5.03 4.55 14.65; C54 3.63 2.56 13.18; C55 6.43 2.56 13.18; Si59 5.03 3.57 13.21; C83 5.03 4.55 11.78"}, {"state": "Si in the fourth atomic layer", "formula": "SiC₁₉₁H₄₈", "forms_relaxed_by_dft": 1, "bonded_neighbours_Å": {"Si83": "C87 1.72, C86 1.72, C107 1.73, C59 1.73"}, "bader_charges_e": {"Si83": 3.07}, "gap_eV": {"r²SCAN+rVV10": 2.87, "HSE06-D3(BJ)": 3.32}, "band_edges_from_the_vacuum_eV": {"r²SCAN+rVV10": {"highest_filled": -3.42, "lowest_empty": -0.55}, "HSE06-D3(BJ)": {"highest_filled": -3.88, "lowest_empty": -0.56}}, "dipole_e_Å": -0.02, "positions_Å": "C59 5.03 3.46 13.34; Si83 5.03 4.44 11.92; C86 3.63 5.44 11.92; C87 6.43 5.44 11.92; C107 5.03 3.45 10.51"}, {"state": "Si in the fifth atomic layer", "formula": "SiC₁₉₁H₄₈", "forms_relaxed_by_dft": 1, "bonded_neighbours_Å": {"Si107": "C102 1.72, C103 1.72, C131 1.72, C83 1.72"}, "bader_charges_e": {"Si107": 3.07}, "gap_eV": {"r²SCAN+rVV10": 2.87, "HSE06-D3(BJ)": 3.32}, "band_edges_from_the_vacuum_eV": {"r²SCAN+rVV10": {"highest_filled": -3.42, "lowest_empty": -0.55}, "HSE06-D3(BJ)": {"highest_filled": -3.88, "lowest_empty": -0.56}}, "dipole_e_Å": -0.02, "positions_Å": "C83 5.03 4.55 12.08; C102 3.63 2.56 10.66; C103 6.43 2.56 10.66; Si107 5.03 3.56 10.67; C131 5.03 4.55 9.26"}]}, "run_times": ["r²SCAN+rVV10 relaxation in our DFT code, with the learned potential PET-MAD choosing the steps, 5 runs (240 atoms): 83 to 186 s each on 16 vCPUs (AMD EPYC, Intel Xeon).", "r²SCAN+rVV10 single point in our DFT code, with a search for lower electronic states, 5 runs (240 atoms): 102 to 151 s each on 16 vCPUs (AMD EPYC, Intel Xeon).", "rev-vdW-DF2 single point in our DFT code, with a search for lower electronic states, 5 runs (240 atoms): 72 to 153 s each on 16 vCPUs (AMD EPYC, AMD EPYC 9755, Intel Xeon 6975P-C, Intel Xeon Platinum 8488C).", "RPBE single point in our DFT code, with a search for lower electronic states, 5 runs (240 atoms): 57 to 144 s each on 16 vCPUs (AMD EPYC, AMD EPYC 9755, Intel Xeon 6975P-C, Intel Xeon Platinum 8488C).", "HSE06-D3(BJ) single point in our DFT code, with a search for lower electronic states, 5 runs (240 atoms): 695 to 1,234 s each on 16 vCPUs (Intel Xeon, Intel Xeon 6975P-C).", "ωB97M-V single point in our DFT code, with a search for lower electronic states, 5 runs (240 atoms): 1,737 to 4,002 s each on 16 vCPUs (AMD EPYC, AMD EPYC 9755, Intel Xeon, Intel Xeon Platinum 8488C)."]}